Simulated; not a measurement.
{"series": "Si2H6* + Cl* → SiH3SiH2* + HCl* on Mo₃Si(110)", "what_changes": "the layer that covers the face", "about": "These values are gathered from the members' own records, and the series may have further members that aren't given here. A pair of members is compared in the methods that have both. The methods disagree on it if two put it in opposite orders, each by more than any stated margin, and it's otherwise too close to tell if one is within that margin. Signs are counted likewise. A percentage is null where the mean size is within the margin. Agreement between methods doesn't show that they're right.", "quantities": [{"quantity": "the top above the reactants, in eV", "methods_and_checks": ["Plane-wave PAW DFT. rev-vdW-DF2 made the structures and vibrations, from starts that learned potentials proposed, and r²SCAN+rVV10, optB88-vdW and RPBE are single points on those structures. optB88-vdW is close kin to rev-vdW-DF2, so their agreement shows little. RPBE has no dispersion, so it binds large fragments too weakly, to the slab and to each other. A star marks what is adsorbed. Energies are electronic, with no zero-point energy unless they say so. PET-MAD ran with D3 dispersion. A covered cell keeps its whole layer, and no barrier to getting through that is counted. Against 15 barriers of small molecules on Ru, Rh, Ir and NiAl, derived from measurements (three are those of functionals that match molecular beams, one of them RPBE), the mean absolute error was 0.41 eV (46% of the mean size) in rev-vdW-DF2, 0.50 (55%) in r²SCAN+rVV10, 0.35 (39%) in optB88-vdW and 0.16 (18%) in RPBE. On average rev-vdW-DF2 put the 7 from the gas 0.56 eV (77%) too low, the 5 splittings on the surface 0.29 eV (31%) too low and the 3 recombinations 0.28 eV (22%) too high. In rev-vdW-DF2, 29 differences between them of over 0.2 eV (0.87 on average) were 58% off, and 86% had the right sign. So rev-vdW-DF2 missed our pass mark (0.2 eV and 25%, with differences under 50% off and 85% right in sign). RPBE met it. Trends between faces are barely tested. No measured case had a halogen, a precursor or a large ligand, or was on Mo or a silicide. That check is of clean faces. Among spectators only two values were checked, water's binding among O on Ru and CO's barrier to burning among O on Rh (with 0.44 of a layer, against the measured 0.5), and the mean absolute error was 0.18 eV (20% of the mean size) in rev-vdW-DF2, 0.33 (37%) in r²SCAN+rVV10, 0.18 (21%) in optB88-vdW and 0.27 (30%) in RPBE. These are too few for a pass."], "members": [{"member": "none", "rev-vdW-DF2": 0.47, "r²SCAN+rVV10": 0.46, "optB88-vdW": 0.59, "RPBE": 0.55}, {"member": "Cl*, 12 in the cell, or 8.9 a nm²", "note": "Its own record lists doubts. ", "rev-vdW-DF2": 1.66, "r²SCAN+rVV10": 1.85, "optB88-vdW": 1.76, "RPBE": 2.63}], "agreement": {"margin": 0.05, "all methods but RPBE": {"on_each_member's_sign": {"agree": 2, "disagree": 0}, "on_each_pair's_order": {"agree": 1, "disagree": 0}}, "all methods": {"on_each_member's_sign": {"agree": 2, "disagree": 0}, "on_each_pair's_order": {"agree": 1, "disagree": 0}}, "r²SCAN+rVV10 against rev-vdW-DF2": {"on_each_member's_sign": {"agree": 2, "disagree": 0}, "on_each_pair's_order": {"agree": 1, "disagree": 0}, "mean_difference": 0.09, "mean_absolute_difference_as_percent_of_the_mean_size": 9.4, "mean_absolute_difference_in_changes_between_members_as_percent_of_their_mean_size": 16.8}, "optB88-vdW against rev-vdW-DF2": {"on_each_member's_sign": {"agree": 2, "disagree": 0}, "on_each_pair's_order": {"agree": 1, "disagree": 0}, "mean_difference": 0.11, "mean_absolute_difference_as_percent_of_the_mean_size": 10.3, "mean_absolute_difference_in_changes_between_members_as_percent_of_their_mean_size": 1.7}, "RPBE against rev-vdW-DF2": {"on_each_member's_sign": {"agree": 2, "disagree": 0}, "on_each_pair's_order": {"agree": 1, "disagree": 0}, "mean_difference": 0.525, "mean_absolute_difference_as_percent_of_the_mean_size": 49.3, "mean_absolute_difference_in_changes_between_members_as_percent_of_their_mean_size": 74.8}}}]}